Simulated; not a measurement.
{"formula": "Cu3Ag", "space_group": "C2/m", "property": "relaxed structure and formation energy", "method": {"name": "r²SCAN", "program": "dft", "known_error": "On alloys and other crystals with few anions or none in our tests, it missed measured formation enthalpies by 0.05 eV per atom and volumes by 1.5% on average. Its competing phases and elements may have used any of our builds. Put on one zero, their energies agreed within 0.13 meV per atom in nine of ten, but about one magnetic run in fifty ended in another state."}, "notes": ["A learned potential took the relaxation's first steps, and DFT finished it. No distortion of lower symmetry was looked for, except any that an order of spins or orbitals brings, so the crystal may be unstable against one.", "The hull is built from a list of measured and predicted phases of these elements, in the same method. Most of those were relaxed by a learned potential and then loosely by DFT, which in a few left the potential's cell as it was.", "In our tests the cohesive energies of 22 transition metals missed by 0.4 eV per atom on average, and a compound carries its elements' errors in proportion.", "The states at the Fermi level are averaged over about 0.1 eV.", "A label such as Cu1 counts that element's sites, in the structure's order.", "The formation energy is relative to fcc Cu and fcc Ag."], "values": {"formation_energy_eV_per_atom": 0.1, "energy_above_hull_meV_per_atom": 100, "cohesive_energy_eV_per_atom": 3.54, "band_gap_eV": 0.0, "states_at_fermi_level_per_eV_per_atom": 0.28, "unenhanced_sommerfeld_coefficient_mJ_per_K2_per_mol_of_atoms": 0.65, "density_g_per_cm3": 9.53, "volume_Å3_per_atom": 13.0, "magnetic_order": "none", "dimensions_of_bonding": 3, "is_polar": false, "nearest_neighbours_Å": {"Cu–Cu": 2.47, "Cu–Ag": 2.6}, "neighbours": {"Cu1": "8 Cu (4 at 2.59, 2 at 2.69 and 2 at 2.78 Å) and 4 Ag at 2.63 Å [cuboctahedron]", "Cu2": "10 Cu (4 at 2.60, 4 at 2.66 and 2 at 2.69 Å) and 2 Ag at 2.60 Å [cuboctahedron]", "Cu3": "10 Cu at 2.47 to 2.78 Å and 2 Ag at 2.63 Å [cuboctahedron]", "Cu4": "9 Cu at 2.51 to 2.69 Å and 3 Ag (2 at 2.72 and 1 at 2.85 Å) [cuboctahedron]", "Ag": "8 Cu at 2.60 to 2.85 Å and 4 Ag (2 at 2.69 and 2 at 2.77 Å) [cuboctahedron]"}, "lowest_mixture_of_other_formulas": [{"formula": "Cu", "share_of_atoms": 0.75}, {"formula": "Ag", "share_of_atoms": 0.25}], "energy_above_that_mixture_meV_per_atom": 100}, "structure": {"cell": {"a": 11.142, "b": 2.686, "c": 8.816, "beta": 127.95}, "sites": [["Cu", "2a", 0, 0, 0], ["Cu", "2d", 0, 0.5, 0.5], ["Cu", "4i", 0.134, 0, 0.3897], ["Cu", "4i", 0.2572, 0, 0.7423], ["Ag", "4i", 0.3832, 0, 0.1379]], "relaxed_in": "r²SCAN", "before_relaxation": {"source": "a calculated one from the Open Quantum Materials Database", "space_group": "C2/m", "cell": {"a": 11.371, "b": 2.691, "c": 8.877, "beta": 127.9}, "sites": [["Cu", "2a", 0, 0, 0], ["Cu", "2d", 0, 0.5, 0.5], ["Cu", "4i", 0.1338, 0, 0.3887], ["Cu", "4i", 0.2567, 0, 0.7428], ["Ag", "4i", 0.3828, 0, 0.1372]]}}, "notes_on_the_results": {"notes": ["Another structure of this formula, one from OQMD in space group P4/nmm, lies 42 meV per atom below the crystal. That structure has a formation energy of 0.058 eV per atom and 12.9 Å³ per atom, and is listed with 8 atoms in its primitive cell. On its own mesh of k-points, that structure's gap is zero in r²SCAN.", "No lower state came from starting with parallel spins."]}, "run_times": {"relaxation_and_ground_state": ["The learned potential PET-MAD, first guess at the structure, which DFT may not use (8 atoms): 12 s on 4 vCPUs (AMD EPYC).", "r²SCAN single point, 4 runs (8 atoms): from 12 s (80 k-points, spin-polarised) to 24 s (300 k-points, spin-polarised, light settings) on 4 vCPUs (Intel Xeon), summing to 70 s.", "r²SCAN single point (8 atoms, 864 k-points): 11 s on 16 vCPUs (Intel Xeon).", "r²SCAN relaxation, 2 runs (8 atoms): 15 s (432 k-points, 7 steps) and 27 s (864 k-points, 5 steps) on 16 vCPUs (Intel Xeon).", "r²SCAN single point with band energies (8 atoms, 450 k-points, bands at 514 k-points): 19 s on 16 vCPUs (Intel Xeon).", "Together these used 25 vCPU-minutes."]}}